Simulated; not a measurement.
{"formula": "Ba3La4O9", "space_group": "R3", "property": "Raman spectrum", "method": {"name": "harmonic modes at Γ, from force constants, Born charges and Raman tensors by perturbation theory in r²SCAN, with Placzek's formula for a powder's areas at 532 nm and 300 K, off resonance", "program": "The DFT code, with our own scripts for the modes, their symmetries and their areas", "known_error": "In our tests on 40 insulators, half of 110 measured Raman lines were met within 1.4%, and nine in ten within 7%; the line of largest area was the one that is measured strongest in 8 of 10 crystals (whose spectra we took from memory), and no efficiency was set against a measured one."}, "notes": ["Strongest means of largest area. Widths aren't calculated, and a narrow line may stand taller.", "Only a few kinds of bond are examined in naming a mode's motion, so it may also stretch others.", "Polar modes are given at their transverse frequencies, with only the Raman area that is scattered within about 15 cm⁻¹ of those. Their longitudinal and oblique waves scatter at other frequencies, and are left out of the lines, the total and the shares.", "Stability away from Γ wasn't calculated.", "The remaining notes are on the crystal's structure and ground state.", "The gap in r²SCAN is typically 20 to 30% too narrow, by our tests."], "caution": "Some of these results are doubtful; see the notes after them.", "values": {"lines_allowed_by_symmetry": 30, "strongest_line_cm-1": 287, "strongest_line_percent_of_area": 20, "strongest_line_efficiency_1e-9_per_cm_per_sr": 100, "total_efficiency_1e-9_per_cm_per_sr": 510, "lines": [{"frequency_cm-1": 43, "symmetry": "A", "area_percent_of_strongest": null, "kinetic_energy_and_motion": "Ba 83%"}, {"frequency_cm-1": 60, "symmetry": "E", "area_percent_of_strongest": 36, "kinetic_energy_and_motion": "O 46%, Ba 34%, La 19%"}, {"frequency_cm-1": 68, "symmetry": "E", "area_percent_of_strongest": 6, "kinetic_energy_and_motion": "Ba 64%, La 25%"}, {"frequency_cm-1": 81, "symmetry": "A", "area_percent_of_strongest": 16, "kinetic_energy_and_motion": "Ba 78%, La 21%"}, {"frequency_cm-1": 99, "symmetry": "E", "area_percent_of_strongest": 18, "kinetic_energy_and_motion": "La 35%, O 34%, Ba 32%"}, {"frequency_cm-1": 101, "symmetry": "A", "area_percent_of_strongest": 3, "kinetic_energy_and_motion": "Ba 73%, La 20%"}, {"frequency_cm-1": 107, "symmetry": "E", "area_percent_of_strongest": 7, "kinetic_energy_and_motion": "O 35%, La 34%, Ba 31%"}, {"frequency_cm-1": 117, "symmetry": "A", "area_percent_of_strongest": 26, "kinetic_energy_and_motion": "La 85%"}, {"frequency_cm-1": 135, "symmetry": "E", "area_percent_of_strongest": 7, "kinetic_energy_and_motion": "La 45%, Ba 33%, O 22%"}, {"frequency_cm-1": 141, "symmetry": "E", "area_percent_of_strongest": 42, "kinetic_energy_and_motion": "Ba 43%, O 34%, La 24%"}, {"frequency_cm-1": 159, "symmetry": "E", "area_percent_of_strongest": 17, "kinetic_energy_and_motion": "La 46%, O 34%, Ba 19%"}, {"frequency_cm-1": 167, "symmetry": "A", "area_percent_of_strongest": 2, "kinetic_energy_and_motion": "O 64%, La 36%"}, {"frequency_cm-1": 175, "symmetry": "A", "area_percent_of_strongest": 2, "kinetic_energy_and_motion": "La 79%"}, {"frequency_cm-1": 179, "symmetry": "E", "area_percent_of_strongest": 12, "kinetic_energy_and_motion": "La 73%, O 24%"}, {"frequency_cm-1": 180, "symmetry": "A", "area_percent_of_strongest": 4, "kinetic_energy_and_motion": "La 59%, O 38%"}, {"frequency_cm-1": 193, "symmetry": "A", "area_percent_of_strongest": "<1", "kinetic_energy_and_motion": "O 75%, La 22%"}, {"frequency_cm-1": 200, "symmetry": "E", "area_percent_of_strongest": 1, "kinetic_energy_and_motion": "O 70%, La 29%"}, {"frequency_cm-1": 238, "symmetry": "A", "area_percent_of_strongest": 3, "kinetic_energy_and_motion": "O 98%"}, {"frequency_cm-1": 253, "symmetry": "E", "area_percent_of_strongest": 9, "kinetic_energy_and_motion": "O 91%"}, {"frequency_cm-1": 271, "symmetry": "A", "area_percent_of_strongest": 7, "kinetic_energy_and_motion": "O 97%"}, {"frequency_cm-1": 273, "symmetry": "E", "area_percent_of_strongest": 89, "kinetic_energy_and_motion": "O 98%"}, {"frequency_cm-1": 287, "symmetry": "E", "area_percent_of_strongest": 100, "kinetic_energy_and_motion": "O 97%"}, {"frequency_cm-1": 320, "symmetry": "A", "area_percent_of_strongest": 9, "kinetic_energy_and_motion": "O 96%"}, {"frequency_cm-1": 326, "symmetry": "E", "area_percent_of_strongest": 13, "kinetic_energy_and_motion": "O 97%; stretches La–O"}, {"frequency_cm-1": 346, "symmetry": "A", "area_percent_of_strongest": 2, "kinetic_energy_and_motion": "O 92%"}, {"frequency_cm-1": 365, "symmetry": "E", "area_percent_of_strongest": 13, "kinetic_energy_and_motion": "O 98%; stretches La–O"}, {"frequency_cm-1": 377, "symmetry": "E", "area_percent_of_strongest": 38, "kinetic_energy_and_motion": "O 99%; stretches La–O"}, {"frequency_cm-1": 456, "symmetry": "A", "area_percent_of_strongest": 1, "kinetic_energy_and_motion": "O 99%; stretches La–O"}, {"frequency_cm-1": 538, "symmetry": "A", "area_percent_of_strongest": 9, "kinetic_energy_and_motion": "O 97%; stretches La–O"}, {"frequency_cm-1": 595, "symmetry": "A", "area_percent_of_strongest": "<1", "kinetic_energy_and_motion": "O 98%; stretches La–O"}], "optical_modes_by_where_symmetry_allows_them": {"Raman and infrared": "15A + 15E"}, "mean_electronic_permittivity": 3.96}, "structure": {"cell": {"a": 6.364, "c": 27.08}, "sites": [["Ba", "3a", 0, 0, 0], ["Ba", "3a", 0, 0, 0.1722], ["Ba", "3a", 0, 0, 0.5729], ["La", "3a", 0, 0, 0.305], ["La", "3a", 0, 0, 0.4324], ["La", "3a", 0, 0, 0.7401], ["La", "3a", 0, 0, 0.8691], ["O", "9b", 0.0183, 0.6154, 0.0333], ["O", "9b", 0.0732, 0.3376, 0.92], ["O", "9b", 0.0776, 0.7357, 0.4791]], "relaxed_in": "r²SCAN", "starting_structure": "a calculated one from the Alexandria database"}, "ground_state": {"method": "r²SCAN", "program": "dft", "energy_above_hull_meV_per_atom": 55, "magnetic_order": "none"}, "notes_on_the_results": {"notes": ["Its lines under 50 cm⁻¹ aren't counted among the strongest, in the shares or in the efficiencies. They lie close to the laser's own line, and their areas go nearly as the inverse square of an unsure frequency. As calculated, and in percent of the strongest line above 50 cm⁻¹, the area is 5 at 43 cm⁻¹.", "The line at 273 cm⁻¹ is 89% as strong as the strongest, so a small error could make them change places.", "For the three strongest lines above 50 cm⁻¹, the sites with at least 15% of the kinetic energy are: O1 (38%), O2 (34%) and O3 (24%) in the E line at 287 cm⁻¹; O3 (43%), O1 (31%) and O2 (25%) in the E line at 273 cm⁻¹; Ba3 (33%) and O2 (24%) in the E line at 141 cm⁻¹. An element's sites are numbered in the structure's order."]}, "run_times": {"this_property": ["r²SCAN DFPT Γ-point phonons, permittivity and Born charges with their ground state (16 atoms, 32 k-points, further k-points of its own for the field's response): 40 s on 16 vCPUs (AMD EPYC).", "r²SCAN DFPT Raman tensors and χ⁽²⁾ with their ground state (16 atoms, 3×3×3 k-mesh, 4×4×4 k-mesh for the density and further k-points of its own for the field's response): 82 s on 16 vCPUs (AMD EPYC).", "Together these used 33 vCPU-minutes."]}}